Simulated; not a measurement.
{"formula": "Cu2PdF6", "space_group": "C2/c", "property": "refractive index and optical absorption", "method": {"name": "r²SCAN by independent particles, moved to HSE06's gap, without excitons, local fields, phonons or spin–orbit coupling", "program": "dft", "known_error": "We have no test on magnets, and in our tests on 54 other crystals with direct gaps over 1.2 eV, it missed the refractive index measured below the gap by 3% on average."}, "notes": ["The onsets share the error of HSE06's gap. In our tests on 44 magnetic insulators of 3d metals, HSE06 missed the measured gap, mostly an edge of absorption, by 0.7 eV on average, and was usually too wide.", "Coordinates of k are in the reciprocal axes of the conventional cell.", "The remaining notes are on the crystal's structure and ground state.", "r²SCAN can choose the wrong magnetic order, or give one to a crystal that really has none."], "caution": "Some of these results are doubtful; see the notes after them.", "structure": {"cell": {"a": 8.467, "b": 9.845, "c": 5.902, "beta": 102.14}, "sites": [["Cu", "8f", 0.1377, 0.0868, 0.115], ["Pd", "4e", 0, 0.4057, 0.25], ["F", "8f", 0.0882, 0.0976, 0.5247], ["F", "8f", 0.1553, 0.45, 0.705], ["F", "8f", 0.158, 0.2734, 0.1722]], "relaxed_in": "r²SCAN", "starting_structure": "a calculated one from the Alexandria database"}, "values": {"refractive_index_at_long_wavelengths": 1.78, "electronic_permittivity": 3.18, "refractive_index_at_589_nm": 1.89, "refractive_index_at_589_nm_by_polarisation": {"at 19° from c": 1.7, "along b": 1.93, "at 31° from a": 2.04}, "birefringence_at_long_wavelengths": 0.236, "birefringence_at_589_nm": 0.334, "abbe_number": 6.4, "onset_of_direct_absorption_at_1_per_μm_eV": 2.97, "onset_above_band_gap_eV": 0.03, "onset_of_direct_absorption_at_10_per_μm_eV": 3.04, "direct_absorption_at_589_nm_per_μm": 0, "efficiency_of_an_ideal_solar_cell_0.5_μm_thick_by_direct_absorption_percent": 5.0}, "ground_state": {"method": "r²SCAN", "program": "dft", "energy_above_hull_meV_per_atom": 112, "magnetic_order": "antiferromagnetic"}, "notes_on_the_results": {"notes": ["Every transition is moved up by 2.08 eV, which makes the least direct gap 2.94 eV, as in HSE06. That is also its band gap.", "The transition across r²SCAN's least direct gap, at the zone-boundary point k = (0, 1, 0), is forbidden or nearly so: its Kane energy 2|p|²/m is under 0.01 eV. No transition at that point up to 3.0 eV higher has a mean Kane energy of 1 eV. But absorption is strong just above that gap, so the transition across the least direct gap doesn't describe the edge.", "The polarisations' onsets lie close together: their spread, from where one reaches 1 per μm to where all do, is 0.05 eV.", "Up to 10 eV, the mean ε₂, smoothed by 0.1 eV, has 6 peaks, of which the lowest in energy and the most prominent are 4.5 at 3.2 eV, 1.3 at 4.7 eV, 1.4 at 5.5 eV and 2.1 at 8.5 eV.", "Sunlight (AM1.5G) offers 2.2 mA/cm² above the band gap of 2.94 eV, of which a film 500 nm thick on a mirror, with no reflection at its front, absorbs 2.1. With only the radiative loss of a perfect absorber with that gap, a film's efficiency would be 5.0%. That is as uncertain as the absorption near the edge.", "The shift exceeds the gap that it corrects, so the strength of the absorption near the edge is uncertain. Where that absorption is strong, the index is uncertain too, even at long wavelengths. In a magnet one shift for all transitions is crude, and those within an ion's own shell, which colour many such crystals, are missing.", "The remaining notes are on the crystal's structure and ground state.", "Without a U, the gap in r²SCAN of a compound with moments on an open d shell can be several times too narrow."]}, "run_times": {"this_property": ["HSE06 single point with band energies (18 atoms, 36 k-points, bands at 5 k-points, spin-polarised): 2.0 min on 16 vCPUs (Intel Xeon).", "r²SCAN single point with independent-particle optics (18 atoms, 196 k-points, 161 bands, k·p interpolation between the k-points, spin-polarised): 1.8 min on 16 vCPUs (AMD EPYC).", "r²SCAN single point with independent-particle optics (18 atoms, 196 k-points, 1 k-point for the optics, 34 empty bands, spin-polarised): 2.0 min on 16 vCPUs (AMD EPYC).", "Together these used 92 vCPU-minutes."]}}